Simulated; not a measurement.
{"formula": "TaIr", "space_group": "P4/mmm", "property": "relaxed structure and formation energy", "method": {"name": "r²SCAN", "program": "dft", "known_error": "On alloys and other crystals with few anions or none in our tests, it missed measured formation enthalpies by 0.05 eV per atom and volumes by 1.5% on average. Its competing phases and elements may have used any of our builds. Put on one zero, their energies agreed within 0.13 meV per atom in nine of ten, but about one magnetic run in fifty ended in another state."}, "notes": ["A learned potential took the relaxation's first steps, and DFT finished it. No distortion of lower symmetry was looked for, except any that an order of spins or orbitals brings, so the crystal may be unstable against one.", "The values with spin–orbit coupling rest on a further run, with no atom moved. All the others leave it out.", "The hull is built from a list of measured and predicted phases of these elements, in the same method. Most of those were relaxed by a learned potential and then loosely by DFT, which in a few left the potential's cell as it was.", "In our tests the cohesive energies of 22 transition metals missed by 0.4 eV per atom on average, and a compound carries its elements' errors in proportion.", "The states at the Fermi level are averaged over about 0.1 eV.", "The formation energy is relative to bcc Ta and fcc Ir."], "values": {"formation_energy_eV_per_atom": -0.649, "energy_above_hull_meV_per_atom": 1, "cohesive_energy_eV_per_atom": 8.19, "band_gap_eV": 0.0, "states_at_fermi_level_per_eV_per_atom": 0.68, "unenhanced_sommerfeld_coefficient_mJ_per_K2_per_mol_of_atoms": 1.6, "density_g_per_cm3": 19.58, "volume_Å3_per_atom": 15.83, "magnetic_order": "none", "formation_energy_with_spin_orbit_eV_per_atom": -0.654, "band_gap_with_spin_orbit_eV": 0.0, "states_at_fermi_level_with_spin_orbit_per_eV_per_atom": 0.71, "dimensions_of_bonding": 3, "is_polar": false, "nearest_neighbours_Å": {"Ta–Ir": 2.8}, "neighbours": {"Ta": "8 Ir at 2.80 Å and 4 Ta at 2.87 Å [cuboctahedron]", "Ir": "8 Ta at 2.80 Å and 4 Ir at 2.87 Å [cuboctahedron]"}, "lowest_mixture_of_other_formulas": [{"formula": "TaIr2", "space_group": "I4_1/amd", "share_of_atoms": 0.6, "formation_energy_eV_per_atom": -0.723, "structure_is_from": "our own calculations"}, {"formula": "Ta3Ir", "space_group": "Pm-3n", "share_of_atoms": 0.4, "formation_energy_eV_per_atom": -0.542, "structure_is_by_analogy": true}], "energy_above_that_mixture_meV_per_atom": 1}, "measured": ["Measured on TaIr (Pmma): volume 15.47 Å³/atom (diffraction)."], "structure": {"cell": {"a": 2.868, "c": 3.847}, "sites": [["Ta", "1a", 0, 0, 0], ["Ir", "1d", 0.5, 0.5, 0.5]], "relaxed_in": "r²SCAN", "before_relaxation": {"source": "a calculated one from the Alexandria database", "space_group": "P4/mmm", "cell": {"a": 2.881, "c": 3.881}, "sites": [["Ta", "1a", 0, 0, 0], ["Ir", "1d", 0.5, 0.5, 0.5]]}}, "notes_on_the_results": {"notes": ["Another structure of this formula, one built by analogy in space group Cmcm, lies 3 meV per atom below the crystal, which counts as a tie, and its volume is about 4% larger.", "Another structure of this formula, a measured one (COD 1523600) in space group Pmma, lies 8 meV per atom above the crystal.", "The relaxed crystal is itself among the listed phases, one built by analogy.", "No lower state came from starting with parallel or opposed spins."]}, "run_times": {"relaxation_and_ground_state": ["The learned potential PET-MAD, first guess at the structure, which DFT may not use (2 atoms): 13 s on 4 vCPUs (AMD EPYC).", "r²SCAN single point, 10 runs: from 5 s (2 atoms, 1,728 k-points, light settings) to 18 s (4 atoms, 864 k-points, spin-polarised, light settings) on 4 vCPUs (Intel Xeon), summing to 1.8 min.", "r²SCAN relaxation, 2 runs (2 atoms): 15 s (2,592 k-points, 5 steps) and 24 s (6,144 k-points, 3 steps) on 4 vCPUs (Intel Xeon).", "r²SCAN single point with band energies (2 atoms, 1,372 k-points, bands at 531 k-points): 10 s on 4 vCPUs (Intel Xeon).", "r²SCAN single point with density of states (2 atoms, 4,608 k-points): 15 s on 4 vCPUs (Intel Xeon).", "r²SCAN+SOC single point with density of states (2 atoms, 4,608 k-points): 12 s on 16 vCPUs (Intel Xeon).", "Together these used 15 vCPU-minutes."]}}